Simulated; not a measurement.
{"formula": "RbVF4·2H2O", "space_group": "C2/c", "property": "a calculation that gave no result", "of": {"calculation": "magnetocrystalline anisotropy", "settings": {"functional": "r2SCAN", "self-consistent": false}}, "method": {"name": "magnetocrystalline anisotropy, for the crystal as relaxed in r²SCAN+U (U = 1 eV on V)", "program": "dft"}, "notes": ["The remaining notes are on the crystal's structure and ground state.", "In our tests on five chlorides and bromides, the gap in r²SCAN with a U was up to 1.5 eV too narrow. We have tested no fluoride, whose gap may be several eV too narrow.", "r²SCAN+U can choose the wrong magnetic order, or give one to a crystal that really has none."], "caution": "The crystal's structure or ground state is in some doubt; see the notes after the results.", "structure": {"cell": {"a": 11.961, "b": 6.289, "c": 9.123, "beta": 124.83}, "sites": [["Rb", "4e", 0, 0.2208, 0.25], ["V", "4c", 0.25, 0.25, 0], ["O", "8f", 0.1291, 0.3667, 0.7402], ["H", "8f", 0.0483, 0.2819, 0.6523], ["H", "8f", 0.177, 0.4063, 0.6846], ["F", "8f", 0.0905, 0.1613, 0.9846], ["F", "8f", 0.2388, 0.4733, 0.5787]], "relaxed_in": "r²SCAN+U (U = 1 eV on V)", "starting_structure": "a calculated one from the Materials Project"}, "ground_state": {"method": "r²SCAN+U", "program": "dft", "energy_above_hull_meV_per_atom": 0, "magnetic_order": "ferromagnetic", "kind_of_order_is_decided_in_this_method": false}, "notes_on_the_results": {"notes": ["The anisotropy is not settled, since second variation comes out unstable, and self-consistent runs alone aren't made for an order of so low a symmetry. The finest k-mesh has 36 points, with a smearing of 0.05 eV. An unstable response may be the method's fault, or the calculated collinear order may be no minimum.", "The remaining notes are on the crystal's structure and ground state.", "The magnetic order is undecided, since the lowest states are too close to rank with confidence."]}, "run_times": {"this_calculation": ["r²SCAN single point with force-theorem magnetic anisotropy, stopped by an error, 3 runs (24 atoms, 36 k-points, spin-polarised): 31 to 46 s each on 16 vCPUs (AMD EPYC), summing to 1.9 min.", "r²SCAN single point (24 atoms, 36 k-points, spin-polarised): 20 s on 4 vCPUs (AMD EPYC).", "pymatgen, Ewald sums of magnetic dipoles: 2 s on 4 vCPUs (AMD EPYC).", "Together these used 31 vCPU-minutes."]}}